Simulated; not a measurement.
{"title": "Diffusion of Mn through Ni₃Si, by Ni vacancies", "series": ["Guests in Ni₃Si, on the Ni site", "Mn in silicides, on a metal's site"], "method": "Plane-wave PAW DFT in our DFT code, in a neutral periodic cell of the ideal crystal, of fixed size, at 0 K, with no zero-point energy or spin–orbit coupling. The learned potential PET-MAD-S 1.6 proposed starting structures, and gives none of the values. r²SCAN relaxed them with quicker settings: a 2×2×2 k-mesh, a smearing of 0.2 eV, coarser grids, larger cores for a host's late metals, and plane waves that fade out around 390 eV. r²SCAN's energies are single points at those structures, on a 7×7×7 mesh (interpolated from a coarser one) with that cutoff at 510 eV and a search for lower electronic and magnetic states, and are extrapolated from a smearing of 0.1 eV to none. PBEsol, RPBE and optB86b-vdW gave single points on the coarse mesh, with spin only where r²SCAN has moments and with those structures stretched to each one's own lattice, and take r²SCAN's correction for the mesh.", "search": "The potential found 11 forms and tried 64 paths between them. r²SCAN then made 11 relaxations, screened the saddles that could matter by single points, and made 5 climbing-image elastic bands, from bent starts. No saddle's vibrations were calculated. The search allows one vacancy, within 4.5 Å of the guest, and at most one host atom on a wrong site, so it leaves out clusters of vacancies. This is diffusion through the perfect lattice, while in a real film grain boundaries are often much faster.", "definitions": "The migration barrier is the highest saddle of the lowest path found on which the guest can travel without end, over the defect's lowest form. The pair has to travel as a whole, so the vacancy must also get round the guest, or leave it and come back. A binding energy is positive where the two attract. The activation energies are the highest saddle over the lone guest on its site, with and without the cost of making the vacancy, and hold at low temperature while few guests are paired. But where a vacancy costs less than the binding energy, most guests on these sites are paired in equilibrium, so the one with equilibrium vacancies counts from the pair, and equals the migration barrier. Clusters aren't allowed for. A guest that prefers another sort of site has to pay that difference too. A removed host atom goes to a reservoir at either of two limits. Each is where the host meets that pure element (face-centred cubic Ni; diamond-cubic Si) or, if that comes first, where the other element's vacancies cost nothing. Each method has its own limits, which are named as in r²SCAN. These are outer bounds, which ignore antisites, the host's other compounds and any that the guest would form. A relaxation volume is by how much the defect would swell a free crystal, and directions are on the conventional cell's three axes.", "known_errors": "Against measurements, the main method's activation energies with equilibrium vacancies, taken at a pure element's chemical potential or midway between the two and not at these records' narrower limits, were 51% off on average (2.25 eV, and at worst 101% too high, for Mo in MoSi₂) for 10 cases in TiC, ZrC, NbC, NiAl, MoSi₂, TiSi₂, CoSi₂ and TiN, and 9 were too high. That misses our mark for the values. The other functionals erred alike. The cell's size and the search's limits explain a part. The rest, which wasn't tested, is probably that real samples are off stoichiometry, and diffuse by clusters of defects or along boundaries. So diffusion in a real film may be many decades faster. The barrier wasn't checked apart from the other terms. In tests, a final mesh 1.6 times as dense moved 9 barriers by 0.01 eV on average (0.4% of their size, and 0.03 eV at most), and 21 vacancies' formation energies by 0.03 eV on average (1.4% of their size, and 0.13 eV at most). Cells of twice the size moved 14 barriers by 0.09 eV on average (3.0% of their size, and 0.39 eV at most), and 12 vacancies' formation energies by 0.07 eV on average (2.3% of their size, and 0.29 eV at most). VASP in our DFT code's place moved 7 barriers by 0.01 eV on average (0.3% of their size, and 0.02 eV at most), and 4 vacancies' formation energies by 0.01 eV on average (0.3% of their size, and 0.02 eV at most). The search can miss a lower path or form. Of 53 routes that a test searched again, twice as hard and with other potentials, 4 ended with a saddle or a resting form over 0.1 eV lower, and 2 with one that much higher, by up to 23% of the barrier. Binding energies are less sure in proportion. The denser mesh moved 7 of them by 0.03 eV on average (9% of their size, and 0.06 eV at most), and the larger cells moved 10 by 0.04 eV (10%, and 0.14 eV at most).", "doubts": ["Some of these results are doubtful; see the notes after them."], "host": {"name": "Ni₃Si", "structure": "Cu₃Au type", "space_group": "Pm-3m (221)", "r²SCAN lattice constants, Å": [3.464, 3.464, 3.464], "r²SCAN bulk modulus, GPa": 240, "supercell": "108 sites, at least 10.39 Å from their images", "formation energy, eV per atom": {"r²SCAN": -0.43, "PBEsol": -0.53, "RPBE": -0.43, "optB86b-vdW": -0.45}, "r²SCAN mean Bader charges, e": {"Ni": -0.16, "Si": 0.47}, "r²SCAN chemical potentials, in eV from the pure elements'": {"Ni-rich": {"Ni": 0.0, "Si": -1.74}, "Si-rich": {"Ni": -0.58, "Si": 0.0}}}, "values": {"migration barrier, eV": {"r²SCAN": 1.17, "PBEsol": 1.13, "RPBE": 0.93, "optB86b-vdW": 1.01}, "vacancy's formation energy, eV": {"against pure Ni": {"r²SCAN": 1.57, "PBEsol": 1.7, "RPBE": 1.43, "optB86b-vdW": 1.56}, "Ni-rich": {"r²SCAN": 1.57, "PBEsol": 1.7, "RPBE": 1.43, "optB86b-vdW": 1.56}, "Si-rich": {"r²SCAN": 0.99, "PBEsol": 1.0, "RPBE": 0.86, "optB86b-vdW": 0.96}}, "activation energy with equilibrium vacancies, eV": {"Ni-rich": {"r²SCAN": 2.66, "PBEsol": 2.8, "RPBE": 2.33, "optB86b-vdW": 2.54}, "Si-rich": {"r²SCAN": 2.08, "PBEsol": 2.09, "RPBE": 1.76, "optB86b-vdW": 1.93}}, "binding energy of the lowest pair, eV": {"r²SCAN": 0.08, "PBEsol": 0.03, "RPBE": 0.04, "optB86b-vdW": 0.03}, "activation energy at a fixed concentration of vacancies, eV": {"r²SCAN": 1.1, "PBEsol": 1.09, "RPBE": 0.9, "optB86b-vdW": 0.98}, "r²SCAN binding energy of a pair 4.24 Å apart, partly with the quicker settings, eV": -0.01, "the path's highest hop that moves the guest": {"in which": "the guest moves 2.18 Å", "its top over the lowest pair, eV": {"r²SCAN": 0.74, "PBEsol": 0.8, "RPBE": 0.63, "optB86b-vdW": 0.71}}, "directions": "That barrier is for travel in all three dimensions.", "agreement": "r²SCAN, PBEsol, RPBE and optB86b-vdW put the migration barrier from 0.93 to 1.17 eV, a spread of 21% of r²SCAN's value."}, "rates": {"about": "Each is log₁₀ of a rate in s⁻¹, as ν exp(−E/kT) with that functional's energy. ν is 4.2 THz, the frequency in a sine-shaped well of the limiting hop's r²SCAN height, length and mass. That leaves out the entropy and the number of equivalent hops, which can add two or more decades, and an error of 0.1 eV is 0.75 decades at 400 °C.", "one pair's passages over the highest saddle": {"100 °C": {"r²SCAN": -3.2, "PBEsol": -2.6, "RPBE": 0.0, "optB86b-vdW": -1.0}, "400 °C": {"r²SCAN": 3.8, "PBEsol": 4.2, "RPBE": 5.6, "optB86b-vdW": 5.1}, "800 °C": {"r²SCAN": 7.1, "PBEsol": 7.3, "RPBE": 8.2, "optB86b-vdW": 7.9}}}, "the lowest form, in r²SCAN": {"form": "The guest is on a site of Ni, 0.14 Å from its centre. Empty site: Ni (2.3 Å from the guest).", "guest's nearest atoms' distances, Å": {"Ni": [2.4, 2.4, 2.44, 2.46, 2.49, 2.49, 2.55], "Si": [2.51, 2.51, 2.6, 2.6]}, "guest's Bader charge, e": 0.67, "guest's Bader volume, Å³": 10.2, "guest's moment, μB": 3.36, "relaxation volume, Å³": 0.4, "atoms around the guest (x y z from it, Å)": "Ni -1.75 0.06 1.64; Ni 1.75 0.06 1.64; Ni 0.00 -1.63 -1.81; Ni 0.00 1.83 1.64; Ni -1.74 0.11 -1.78; Ni 1.74 0.11 -1.78; Si -1.84 -1.70 -0.09; Si 1.84 -1.70 -0.09; Ni 0.00 1.84 -1.76; Si -1.78 1.89 -0.07; Si 1.78 1.89 -0.07; Ni 0.00 -3.26 -0.04; Ni 0.00 0.05 3.34; Ni -3.47 0.11 -0.08; Ni 3.47 0.11 -0.08"}, "the highest saddle, in r²SCAN": {"on a hop in which": "an atom of Ni moves 2.35 Å", "that atom's nearest atoms' distances, Å": {"Si": [2.21, 2.21], "Ni": [2.35, 2.35, 2.54, 2.6, 2.79], "Mn": [2.72]}, "guest's nearest atoms' distances, Å": {"Ni": [2.42, 2.42, 2.45, 2.46, 2.51, 2.51, 2.56, 2.72], "Si": [2.51, 2.51, 2.6, 2.6]}, "guest's Bader charge, e": 0.65, "guest's Bader volume, Å³": 10.0, "guest's moment, μB": 3.31, "relaxation volume, Å³": 2.6, "atoms around the guest (x y z from it, Å)": "Ni -1.85 1.55 0.13; Ni 1.85 1.55 0.13; Ni 0.00 1.72 1.74; Ni 0.00 -1.84 -1.63; Si -1.85 -0.13 -1.68; Si 1.85 -0.13 -1.68; Ni -1.74 -1.80 0.10; Ni 1.74 -1.80 0.10; Ni 0.00 -1.80 1.82; Si -1.79 -0.10 1.88; Si 1.79 -0.10 1.88; Ni 0.00 2.56 -0.91; Ni 0.00 -0.08 -3.25"}, "path": {"about": "Energies here are r²SCAN's with the quicker settings, over form A, which is the lowest with the final ones. These hops can be repeated without end, and each round advances the guest by 2.45 Å along [0 1 -1] on average.", "forms": {"A": {"energy, eV": 0.0, "form": "The guest is on a site of Ni, 0.14 Å from its centre. Empty site: Ni (2.3 Å from the guest)."}, "B": {"energy, eV": 0.12, "form": "The guest is on a site of Ni, 0.03 Å from its centre. Empty site: Ni (3.4 Å from the guest)."}, "C": {"energy, eV": 0.06, "form": "The guest is on a site of Ni, 0.01 Å from its centre. Empty site: Ni (3.5 Å from the guest)."}}, "hops": [{"from": "A", "to": "B", "in which": "an atom of Ni moves 2.35 Å", "top, eV": 1.17}, {"from": "B", "to": "A", "in which": "an atom of Ni moves 2.35 Å", "top, eV": 1.17}, {"from": "A", "to": "C", "in which": "an atom of Ni moves 2.26 Å", "top, eV": 1.05}, {"from": "C", "to": "A", "in which": "an atom of Ni moves 2.26 Å", "top, eV": 1.05}, {"from": "A", "to": "A", "in which": "the guest moves 2.18 Å", "top, eV": 0.74}]}, "notes_on_the_results": {"doubts": ["A host atom's hop limits the path, and atoms can take wrong sites well under its top. Cycles with two host atoms on wrong sites weren't tried, so the barrier is an upper bound."]}, "run_times": ["r²SCAN relaxation of the perfect supercell, in our DFT code (108 atoms): 38 s on 16 vCPUs (AMD EPYC).", "r²SCAN single points at the full cutoff, on the fine mesh with a search for lower electronic states, and on the coarse mesh, in our DFT code, 9 runs (107 to 108 atoms): 35 to 80 s each on one H100.", "single points in PBEsol, RPBE, optB86b-vdW, in our DFT code, 4 runs (107 to 108 atoms): 24 to 114 s each on one H100.", "relaxations of a reference crystal or molecule in each functional, in our DFT code, 8 runs (1 to 8 atoms): 6 to 33 s each on 8 vCPUs (AMD EPYC).", "a search for forms and paths with the learned potential PET-MAD-S 1.6, which only proposes structures (107 atoms): 1,559 s on 8 vCPUs (AMD EPYC).", "a stretch of the search for the lowest path, which is many r²SCAN relaxations and elastic bands, in our DFT code (107 atoms): 193 s on one H100.", "a search for single sites' forms with the learned potential PET-MAD-S 1.6, which only proposes structures, 2 runs (107 to 108 atoms): 62 to 270 s each on 4 vCPUs (Intel Xeon).", "r²SCAN relaxations of one site, in our DFT code, 2 runs (107 to 108 atoms): 102 to 296 s each on 8 vCPUs (AMD EPYC, Intel Xeon Platinum 8488C)."]}